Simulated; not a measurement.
{"series": "abstraction by a radical, as the face changes (reaction: Cl(g) + H* → HCl(g); crystal: 4H-SiC; cover of the other sites: H)", "what_changes": "the face", "about": "These values are gathered from the members' own records, and the series may have further members that aren't given here. A pair of members is compared in the methods that have both. The methods disagree on it if two put it in opposite orders, each by more than any stated margin, and it's otherwise too close to tell if one is within that margin. Signs are counted likewise. A percentage is null where the mean size is within the margin. Agreement between methods doesn't show that they're right.", "quantities": [{"quantity": "the largest rise on the whole way from the reactants to the products, any desorption included, in eV", "methods_and_checks": ["Plane-wave PAW DFT on slabs in VASP 6.6.1, with no zero-point terms. A learned potential proposed the structures, r²SCAN+rVV10 converged them, and any other method is a single point on those. This sort of step missed our check against measurements. Against 3 measured activation energies for an H atom to take hydrogen from silicon or diamond, with zero-point terms added and the lowest of our mechanisms for each, r²SCAN+rVV10 was off by 0.15 eV on average (131% of their mean size), and too low in each. Most of that error is diamond's, as silicon has almost no barrier. These checks, and any counts of repeated searches, are from calculations in our DFT code, another code. On our DFT code's structures for 81 cases, VASP's barriers and energies differed from that code's by a mean 0.016 eV in r²SCAN+rVV10 (1.4% of their mean size), by 0.009 eV or less in HSE06-D3(BJ) and RPBE (under 1%), and by 0.031 eV in rev-vdW-DF2 (3%). In the 38 quickest of 64 cases that were repeated whole, r²SCAN+rVV10's values differed by a median 0.013 eV (1%). But three of those searches ended with another path or site, and had values up to fourfold, or 1.5 eV, apart. RPBE has no dispersion term, so can put a state that dispersion binds, as it does a large adsorbed molecule, far too high. The methods' agreement is therefore also counted without it. A value “on a cluster” is a hybrid's on the slab, corrected to the named method on a cluster that is cut from it, and so isn't independent of that hybrid's."], "members": [{"member": "(000-1), at a surface C atom", "note": "No saddle was found. Its own record lists a doubt.", "r²SCAN+rVV10": 0.86, "HSE06-D3(BJ)": 0.59, "rev-vdW-DF2": 1.08, "RPBE": 0.71}, {"member": "(0001), at a surface Si atom", "note": "No saddle was found.", "r²SCAN+rVV10": 0.27, "CCSD(T) on a cluster": 0.15, "HSE06-D3(BJ)": 0.31, "rev-vdW-DF2": 0.28, "RPBE": 0.01, "ωB97M-V on a cluster": 0.18}], "agreement": {"margin": 0.03, "all methods but RPBE and CCSD(T) on a cluster and ωB97M-V on a cluster": {"on_each_member's_sign": {"agree": 2, "disagree": 0}, "on_each_pair's_order": {"agree": 1, "disagree": 0}}, "all methods": {"on_each_member's_sign": {"agree": 1, "disagree": 0, "too_close_to_tell": 1}, "on_each_pair's_order": {"agree": 1, "disagree": 0}}, "HSE06-D3(BJ) against r²SCAN+rVV10": {"on_each_member's_sign": {"agree": 2, "disagree": 0}, "on_each_pair's_order": {"agree": 1, "disagree": 0}, "mean_difference": -0.115, "mean_absolute_difference_as_percent_of_the_mean_size": 27.4, "mean_absolute_difference_in_changes_between_members_as_percent_of_their_mean_size": 52.5}, "rev-vdW-DF2 against r²SCAN+rVV10": {"on_each_member's_sign": {"agree": 2, "disagree": 0}, "on_each_pair's_order": {"agree": 1, "disagree": 0}, "mean_difference": 0.115, "mean_absolute_difference_as_percent_of_the_mean_size": 20.4, "mean_absolute_difference_in_changes_between_members_as_percent_of_their_mean_size": 35.6}, "RPBE against r²SCAN+rVV10": {"on_each_member's_sign": {"agree": 1, "disagree": 0, "too_close_to_tell": 1}, "on_each_pair's_order": {"agree": 1, "disagree": 0}, "mean_difference": -0.205, "mean_absolute_difference_as_percent_of_the_mean_size": 36.3, "mean_absolute_difference_in_changes_between_members_as_percent_of_their_mean_size": 18.6}}}, {"quantity": "the reaction energy, in eV", "methods_and_checks": ["Plane-wave PAW DFT on slabs in VASP 6.6.1, with no zero-point terms. A learned potential proposed the structures, r²SCAN+rVV10 converged them, and any other method is a single point on those. This sort of step missed our check against measurements. Against 3 measured activation energies for an H atom to take hydrogen from silicon or diamond, with zero-point terms added and the lowest of our mechanisms for each, r²SCAN+rVV10 was off by 0.15 eV on average (131% of their mean size), and too low in each. Most of that error is diamond's, as silicon has almost no barrier. These checks, and any counts of repeated searches, are from calculations in our DFT code, another code. On our DFT code's structures for 81 cases, VASP's barriers and energies differed from that code's by a mean 0.016 eV in r²SCAN+rVV10 (1.4% of their mean size), by 0.009 eV or less in HSE06-D3(BJ) and RPBE (under 1%), and by 0.031 eV in rev-vdW-DF2 (3%). In the 38 quickest of 64 cases that were repeated whole, r²SCAN+rVV10's values differed by a median 0.013 eV (1%). But three of those searches ended with another path or site, and had values up to fourfold, or 1.5 eV, apart. RPBE has no dispersion term, so can put a state that dispersion binds, as it does a large adsorbed molecule, far too high. The methods' agreement is therefore also counted without it. A value “on a cluster” is a hybrid's on the slab, corrected to the named method on a cluster that is cut from it, and so isn't independent of that hybrid's."], "members": [{"member": "(000-1), at a surface C atom", "note": "Its own record lists a doubt.", "r²SCAN+rVV10": -0.19, "CCSD(T) on a cluster": 0.02, "HSE06-D3(BJ)": -0.1, "rev-vdW-DF2": -0.19, "RPBE": -0.25, "ωB97M-V on a cluster": -0.03}, {"member": "(0001), at a surface Si atom", "r²SCAN+rVV10": -0.66, "CCSD(T) on a cluster": -0.42, "HSE06-D3(BJ)": -0.62, "rev-vdW-DF2": -0.71, "RPBE": -0.79, "ωB97M-V on a cluster": -0.44}], "agreement": {"margin": 0.03, "all methods but CCSD(T) on a cluster and RPBE and ωB97M-V on a cluster": {"on_each_member's_sign": {"agree": 2, "disagree": 0}, "on_each_pair's_order": {"agree": 1, "disagree": 0}}, "all methods": {"on_each_member's_sign": {"agree": 1, "disagree": 0, "too_close_to_tell": 1}, "on_each_pair's_order": {"agree": 1, "disagree": 0}}, "HSE06-D3(BJ) against r²SCAN+rVV10": {"on_each_member's_sign": {"agree": 2, "disagree": 0}, "on_each_pair's_order": {"agree": 1, "disagree": 0}, "mean_difference": 0.065, "mean_absolute_difference_as_percent_of_the_mean_size": 15.3, "mean_absolute_difference_in_changes_between_members_as_percent_of_their_mean_size": 10.6}, "rev-vdW-DF2 against r²SCAN+rVV10": {"on_each_member's_sign": {"agree": 2, "disagree": 0}, "on_each_pair's_order": {"agree": 1, "disagree": 0}, "mean_difference": -0.025, "mean_absolute_difference_as_percent_of_the_mean_size": 5.9, "mean_absolute_difference_in_changes_between_members_as_percent_of_their_mean_size": 10.6}, "CCSD(T) on a cluster against r²SCAN+rVV10": {"on_each_member's_sign": {"agree": 1, "disagree": 0, "too_close_to_tell": 1}, "on_each_pair's_order": {"agree": 1, "disagree": 0}, "mean_difference": 0.225, "mean_absolute_difference_as_percent_of_the_mean_size": 52.9, "mean_absolute_difference_in_changes_between_members_as_percent_of_their_mean_size": 6.4}, "RPBE against r²SCAN+rVV10": {"on_each_member's_sign": {"agree": 2, "disagree": 0}, "on_each_pair's_order": {"agree": 1, "disagree": 0}, "mean_difference": -0.095, "mean_absolute_difference_as_percent_of_the_mean_size": 22.4, "mean_absolute_difference_in_changes_between_members_as_percent_of_their_mean_size": 14.9}, "ωB97M-V on a cluster against r²SCAN+rVV10": {"on_each_member's_sign": {"agree": 1, "disagree": 0, "too_close_to_tell": 1}, "on_each_pair's_order": {"agree": 1, "disagree": 0}, "mean_difference": 0.19, "mean_absolute_difference_as_percent_of_the_mean_size": 44.7, "mean_absolute_difference_in_changes_between_members_as_percent_of_their_mean_size": 12.8}}}]}